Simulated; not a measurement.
{"material": "amorphous Al₅₃B₂₆Na₁₂Si₉ oxide", "family": "silicate glasses and oxynitrides", "design": {"base": "Al", "second": "Si", "second_percent": 9, "third": "B", "third_percent": 26, "fourth": "Na", "fourth_percent": 12, "nitrogen": 0}, "nominal_atomic_percent": {"Al": 21.86, "B": 10.72, "Na": 4.95, "O": 58.76, "Si": 3.71}, "method": "One cell of this glass, which learned potentials quenched from the melt and DFT then relaxed. One cell's values scatter about the glass's. Springs kept the hot anions from pairing. So fast a quench leaves more disorder than a real glass has, and the composition may really crystallise or unmix. VASP then calculated the cells in r²SCAN+rVV10 at one k-point, without spin. A cell counts as relaxed if no force is over 0.15 eV/Å. A learned potential proposes how the ions follow a strain or a field, and directions in which it slides are pinned. That can leave one cell's modulus a fifth too high. The moduli are Voigt's averages, an upper bound. Neighbours are counted within 1.32 times the cation's usual distance to its three nearest anions, and their means are over the cations. The mean bond length averages each kind of bond's median. The formation energy is from the elements' crystals and molecules, whose runs had their own cutoff and k-meshes, with no correction. The electrons' responses are plain r²SCAN's. The spectrum is of independent electrons on a finer mesh, with the empty bands raised by HSE06's shift. Tauc's line is fitted where α is 30,000 to 200,000 per cm, and no gap is given where it ends well below the cells' lowest transitions. The index is at 633 nm, from ε∞ in a finite field, with that spectrum's dispersion.", "check_against_measurements": {"summary": "Against measurements on dense films and bulk glasses of oxides and oxynitrides, this method's mean error, and its root-mean-square error in a change, were: density 1% low and 5% (45 cases); Young's modulus 18% low and 21% (29 cases); index 1% high and 3% (34 cases); dielectric constant κ 3% low and 37% (76 cases); Tauc gap 13% low and 23% (31 cases, and 1 with no value). Over amorphous materials of all sorts, they were 1% high and 2% for 50 bond lengths, and 1% high and 13% for 53 coordination numbers. No formation energy or thermal conductivity was compared.", "properties": {"density": {"bar": "met", "least_change_taken_as_resolved": "12%"}, "Young's modulus": {"bar": "missed, with an error in a change of 21% (23% among films), against a bar of 11% and 64% for predicting no change", "least_change_taken_as_resolved": "26%"}, "refractive index": {"bar": "missed, with an error in a change of 4.1% among films, against a bar of 3.5% and 19% for predicting no change", "least_change_taken_as_resolved": "7%"}, "dielectric constant κ": {"bar": "missed, with an error in a change of 37% (45% among films), against a bar of 15% and 90% for predicting no change", "least_change_taken_as_resolved": "57%"}, "Tauc gap": {"bar": "missed, with an error in a change of 23%, against a bar of 9% and 39% for predicting no change", "least_change_taken_as_resolved": "26%"}, "mean bond length": {"bar": "missed, with an error in a change of 2.7% among films, against a bar of 2% and 22% for predicting no change", "least_change_taken_as_resolved": "4%"}, "mean coordination number": {"bar": "missed, with an error in a change of 13% (15% among films), against a bar of 10% and 69% for predicting no change", "least_change_taken_as_resolved": "17%"}}}, "atoms_in_the_cell": {"Al": 22, "B": 11, "Na": 5, "O": 58, "Si": 3}, "density_g_per_cm3": 2.7, "youngs_modulus_gpa": 91.259, "mean_coordination": 4.22, "mean_bond_length_angstrom": 1.83, "formation_energy_ev_per_atom": -2.96, "bulk_modulus_gpa": 63.001, "shear_modulus_gpa": 36.255, "failures": [], "structure_from_the_learned_potential": {"cubic_cell_side_angstrom": 10.452, "positions_angstrom": {"Al": [[2.348, 10.219, 6.191], [2.765, 3.904, 8.774], [2.003, 2.441, 5.888], [1.509, 2.935, 1.155], [9.093, 6.953, 3.183], [6.613, 8.067, 2.871], [4.618, 1.959, 7.508], [1.29, 5.364, 6.742], [1.054, 6.002, 1.404], [6.577, 5.105, 9.532], [1.498, 4.381, 3.972], [4.782, 2.792, 0.286], [6.667, 9.928, 8.236], [5.617, 0.102, 3.657], [2.807, 7.33, 5.309], [5.464, 5.328, 2.043], [3.169, 2.048, 3.057], [5.152, 8.294, 5.768], [0.408, 0.921, 3.662], [1.388, 8.509, 3.051], [10.199, 4.578, 9.248], [9.381, 9.573, 1.632]], "B": [[3.221, 6.52, 2.476], [0.008, 1.997, 9.593], [1.442, 9.598, 0.574], [3.303, 6.628, 8.142], [1.487, 0.098, 8.798], [8.974, 5.622, 0.634], [5.48, 7.549, 8.326], [8.977, 9.783, 6.698], [6.15, 4.12, 6.882], [9.398, 3.593, 5.1], [10.389, 8.199, 5.434]], "Na": [[4.206, 8.45, 0.547], [0.132, 7.956, 8.597], [4.437, 4.656, 4.891], [7.957, 2.13, 7.882], [8.432, 2.529, 1.548]], "O": [[0.125, 9.208, 0.372], [6.034, 8.464, 7.367], [4.022, 2.686, 9.103], [6.311, 4.407, 3.31], [1.252, 8.522, 5.017], [1.69, 9.758, 7.743], [9.918, 8.795, 6.606], [5.945, 0.916, 7.689], [1.113, 4.418, 2.243], [10.288, 5.889, 0.126], [6.007, 1.618, 0.631], [8.692, 0.034, 5.554], [6.291, 9.662, 9.915], [3.386, 2.75, 1.392], [2.903, 7.492, 3.418], [5.988, 8.958, 4.373], [10.403, 5.478, 7.802], [4.071, 0.774, 3.639], [2.043, 3.761, 7.14], [0.195, 1.933, 0.484], [8.647, 5.709, 1.898], [0.331, 3.533, 5.115], [5.097, 3.343, 6.536], [2.102, 10.245, 9.995], [0.057, 9.795, 3.028], [2.672, 6.599, 1.205], [8.278, 5.054, 10.054], [1.251, 0.904, 5.238], [5.705, 7.027, 1.802], [3.865, 5.374, 2.832], [4.112, 7.707, 8.457], [6.241, 6.707, 8.993], [2.181, 9.304, 1.659], [8.319, 8.367, 2.358], [8.375, 10.034, 7.881], [4.464, 6.721, 5.614], [6.757, 1.281, 4.23], [2.776, 3.202, 4.409], [1.754, 5.738, 5.059], [1.475, 1.832, 2.645], [5.999, 9.802, 2.057], [1.485, 3.958, 9.988], [2.267, 6.818, 7.235], [3.543, 5.445, 8.723], [3.56, 9.058, 5.737], [3.178, 1.342, 6.701], [9.61, 2.935, 9.07], [8.815, 4.604, 4.395], [7.369, 6.685, 3.957], [9.278, 1.66, 3.551], [0.664, 1.202, 8.67], [8.6, 2.658, 5.753], [6.726, 4.947, 5.933], [0.348, 7.135, 2.53], [9.653, 7.31, 4.823], [8.234, 0.295, 0.996], [5.598, 4.417, 0.456], [6.642, 4.053, 8.154]], "Si": [[7.236, 5.14, 4.407], [6.641, 0.122, 0.748], [8.24, 1.364, 4.758]]}}, "structure_relaxed_by_dft": {"cubic_cell_side_angstrom": 10.421, "positions_angstrom": {"Al": [[2.331, 10.171, 6.162], [2.744, 3.891, 8.753], [1.977, 2.431, 5.876], [1.496, 2.931, 1.147], [9.081, 6.932, 3.174], [6.6, 8.049, 2.85], [4.59, 1.946, 7.482], [1.276, 5.352, 6.713], [1.068, 5.994, 1.386], [6.561, 5.079, 9.51], [1.496, 4.364, 3.956], [4.76, 2.777, 0.28], [6.643, 9.896, 8.211], [5.578, 0.092, 3.65], [2.804, 7.308, 5.307], [5.446, 5.304, 2.036], [3.147, 2.036, 3.047], [5.152, 8.26, 5.749], [0.388, 0.922, 3.648], [1.4, 8.497, 3.045], [10.138, 4.58, 9.208], [9.366, 9.537, 1.596]], "B": [[3.234, 6.518, 2.471], [0.005, 1.985, 9.548], [1.474, 9.593, 0.568], [3.295, 6.615, 8.117], [1.496, 0.098, 8.761], [8.959, 5.613, 0.64], [5.477, 7.524, 8.31], [8.948, 9.758, 6.703], [6.128, 4.105, 6.863], [9.37, 3.58, 5.094], [10.357, 8.18, 5.427]], "Na": [[4.194, 8.429, 0.512], [0.127, 7.899, 8.606], [4.427, 4.634, 4.872], [7.928, 2.107, 7.863], [8.42, 2.521, 1.519]], "O": [[0.158, 9.18, 0.349], [6.033, 8.431, 7.343], [4.001, 2.673, 9.072], [6.298, 4.386, 3.297], [1.256, 8.51, 5.011], [1.694, 9.702, 7.723], [9.886, 8.768, 6.601], [5.925, 0.911, 7.651], [1.108, 4.416, 2.231], [10.263, 5.898, 0.116], [5.994, 1.616, 0.631], [8.636, 0.027, 5.553], [6.244, 9.62, 9.883], [3.37, 2.739, 1.386], [2.913, 7.485, 3.419], [5.98, 8.923, 4.356], [10.352, 5.481, 7.763], [4.022, 0.739, 3.624], [2.023, 3.751, 7.124], [0.199, 1.917, 0.474], [8.646, 5.672, 1.911], [0.335, 3.513, 5.108], [5.07, 3.332, 6.514], [2.131, 10.256, 9.965], [0.054, 9.765, 3.006], [2.682, 6.601, 1.195], [8.261, 5.028, 10.033], [1.229, 0.893, 5.221], [5.675, 7.006, 1.798], [3.851, 5.353, 2.824], [4.106, 7.693, 8.446], [6.236, 6.684, 8.981], [2.201, 9.302, 1.667], [8.305, 8.332, 2.328], [8.357, 10.014, 7.895], [4.459, 6.688, 5.62], [6.705, 1.277, 4.227], [2.766, 3.184, 4.401], [1.749, 5.725, 5.036], [1.45, 1.844, 2.642], [5.991, 9.772, 2.055], [1.466, 3.959, 9.963], [2.262, 6.804, 7.201], [3.521, 5.429, 8.699], [3.568, 9.029, 5.726], [3.151, 1.329, 6.684], [9.57, 2.93, 9.041], [8.795, 4.596, 4.391], [7.35, 6.674, 3.938], [9.226, 1.658, 3.54], [0.654, 1.192, 8.617], [8.564, 2.648, 5.748], [6.709, 4.938, 5.921], [0.366, 7.12, 2.523], [9.625, 7.285, 4.816], [8.217, 0.285, 0.963], [5.579, 4.395, 0.456], [6.622, 4.028, 8.138]], "Si": [[7.219, 5.13, 4.397], [6.62, 0.118, 0.739], [8.192, 1.358, 4.752]]}}, "run_times": ["melt and quench on the learned potential PET-MAD-S 1.6 (with VASP's single points, to correct its pressure), 6 runs (97 to 102 atoms): 5,121 to 8,790 s each on 4 vCPUs (AMD EPYC).", "r²SCAN+rVV10 relaxation in VASP, 6 runs (97 to 102 atoms): 332 to 1,065 s each on 16 vCPUs (AMD EPYC, Intel Xeon).", "r²SCAN response to a field in VASP, 4 runs (97 to 102 atoms): 527 to 1,454 s each on 16 vCPUs (AMD EPYC, Intel Xeon).", "r²SCAN+rVV10 force constants in VASP, 4 runs (97 to 102 atoms): 799 to 1,468 s each on 16 vCPUs (AMD EPYC).", "r²SCAN+rVV10 elastic constants in VASP, 6 runs (97 to 102 atoms): 1,076 to 2,509 s each on 16 vCPUs (AMD EPYC, Intel Xeon).", "HSE06 levels in VASP, 4 runs (97 to 102 atoms): 78 to 185 s each on 16 vCPUs (Intel Xeon).", "r²SCAN optical spectrum in VASP, 4 runs (97 to 102 atoms): 510 to 1,225 s each on 16 vCPUs (AMD EPYC, Intel Xeon)."]}